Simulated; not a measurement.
{"formula": "Sr10Cu5WMo4O30", "space_group": "C2/m", "property": "magnetic ground state among collinear orders", "method": {"name": "r²SCAN+U (U = 3 eV on Cu, 3 eV on W and 2.7 eV on Mo)", "program": "dft", "known_error": "It can choose the wrong order, or give one to a crystal that really has none, and on three antiferromagnets of divalent Cu in our tests, r²SCAN with a U made the strongest coupling 1.3 to 1.9 times the measured one. Its competing phases and elements may have used any of our builds. Put on one zero, their energies agreed within 0.13 meV per atom in nine of ten, but about one magnetic run in fifty ended in another state."}, "notes": ["The moments are spins alone, and a site's is that within a sphere whose radius is about 0.4 of its atom's shortest bond.", "A label such as Cu1 counts that element's sites, in the structure's order.", "The values with spin–orbit coupling rest on a further run, with no atom moved and the spins started along c. All the others leave it out.", "In our tests on ten oxides and oxychlorides of divalent Cu, the gap in r²SCAN with a U missed measured ones by 0.4 eV on average, and was from 1.0 too narrow to 0.4 too wide."], "caution": "Some of these results are doubtful; see the notes after them.", "values": {"magnetic_order": "antiferromagnetic", "kind_of_order_is_decided_in_this_method": true, "net_moment_μB_per_formula_unit": 0.0, "site_moments_μB": {"Cu1": [0.73, -0.73], "Cu2": [0.72, -0.72], "Cu3": [0.72, -0.72], "O2": [0.04, -0.04], "O3": [0.05, -0.05], "O4": [0.05, -0.05], "O5": [0.04, -0.04], "O6": [0.04, -0.04], "O7": [0.05, -0.05], "O8": [0.05, -0.05], "O9": [0.04, -0.04], "O10": [0.04, -0.04], "O11": [0.05, -0.05]}, "with_spin_orbit": {"sizes_of_spin_moments_μB": {"Cu": 0.72}}, "without_it_on_the_same_k_points": {"sizes_of_spin_moments_μB": {"Cu": 0.72}}, "list_of_orders": [{"order": "the ground state's order (spins opposed in half of the Cu2–Cu3 pairs at 5.40 Å, half of the Cu2–Cu2 pairs at 5.40 Å and half of the Cu2–Cu3 pairs at 5.70 Å)", "energy_meV_per_magnetic_atom": -19.4}, {"order": "spins opposed in none of the Cu2–Cu3 pairs at 5.40 Å, all of the Cu2–Cu2 pairs at 5.40 Å and none of the Cu2–Cu3 pairs at 5.70 Å", "energy_meV_per_magnetic_atom": -10.6}, {"order": "spins opposed in none of the Cu2–Cu3 pairs at 5.40 Å, all of the Cu2–Cu2 pairs at 5.40 Å and all of the Cu2–Cu3 pairs at 5.70 Å", "energy_meV_per_magnetic_atom": -10.6}, {"order": "spins opposed in all of the Cu2–Cu3 pairs at 5.40 Å, none of the Cu2–Cu2 pairs at 5.40 Å and all of the Cu2–Cu3 pairs at 5.70 Å", "energy_meV_per_magnetic_atom": -10.0}, {"order": "parallel spins", "energy_meV_per_magnetic_atom": 0}]}, "structure": {"cell": {"a": 7.639, "b": 8.478, "c": 19.473, "beta": 101.31}, "sites": [["Sr", "4g", 0, 0.2499, 0], ["Sr", "8j", 0.0999, 0.2499, 0.1998], ["Sr", "8j", 0.1997, 0.2499, 0.3994], ["Cu", "2c", 0, 0, 0.5], ["Cu", "4i", 0.2, 0, 0.9001], ["Cu", "4i", 0.3999, 0, 0.2998], ["W", "2d", 0, 0.5, 0.5], ["Mo", "4i", 0.1002, 0, 0.7002], ["Mo", "4i", 0.3, 0, 0.0999], ["O", "4h", 0, 0.274, 0.5], ["O", "4i", 0.0446, 0, 0.0813], ["O", "4i", 0.0973, 0, 0.6018], ["O", "4i", 0.1029, 0, 0.7986], ["O", "4i", 0.1553, 0, 0.3183], ["O", "4i", 0.2443, 0, 0.4811], ["O", "4i", 0.2973, 0, 0.0015], ["O", "4i", 0.3027, 0, 0.1983], ["O", "4i", 0.3556, 0, 0.7188], ["O", "4i", 0.4447, 0, 0.8815], ["O", "4i", 0.4977, 0, 0.4014], ["O", "8j", 0.1001, 0.2258, 0.7002], ["O", "8j", 0.2001, 0.2743, 0.9001]], "relaxed_in": "r²SCAN+U (U = 3 eV on Cu, 3 eV on W and 2.7 eV on Mo)", "starting_structure": "a calculated one from the Materials Project"}, "ground_state": {"method": "r²SCAN+U", "program": "dft", "energy_above_hull_meV_per_atom": 31}, "notes_on_the_results": {"notes": ["By their coarse meshes of k-points, the list's energies can be several meV off.", "Spins are opposed in half of the Cu2–Cu3 pairs at 5.40 Å and in half of the Cu2–Cu2 pairs at 5.40 Å. The spins form alternating (112) layers, 4.6 Å apart.", "This is the lowest state found from 30 collinear starts. The list's distances and energies, per Cu, are from rougher runs with fewer k-points, on the structure relaxed from parallel spins. With the full k-points, and relaxed only where that promised a gain, this state lies 19.4 meV per Cu below parallel spins. Relaxing this order promised next to no gain, so its structure is the one to which the parallel start relaxed. The list leaves out further states, from −13.3 up.", "The electrons with a U may settle in several states, and this is the lowest that a search found in this cell."]}}